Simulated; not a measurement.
{"formula": "Nb2VGe6", "space_group": "C222", "property": "magnetic ground state among collinear orders", "method": {"name": "r²SCAN", "program": "dft", "known_error": "On metals of V to Ni other than oxides and halides in our tests, it told rightly whether a magnet has a net moment or is an antiferromagnet in 82 of 96, made strong magnets' net moments 14% too large on average, and gave moments to 13 of 22 that have no magnetic order. Its competing phases and elements may have used any of our builds. Put on one zero, their energies agreed within 0.13 meV per atom in nine of ten, but about one magnetic run in fifty ended in another state."}, "notes": ["The moments are spins alone, and a site's is that within a sphere whose radius is about 0.4 of its atom's shortest bond.", "Plain r²SCAN's moments in the antiferromagnetic metals that we tested were about right where the measured ones are large, but 1 to 2 μB too high where those are about 2 μB or less. Plain r²SCAN also gives moments, small or large, to many metals that have no magnetic order."], "caution": "Some of these results are doubtful; see the notes after them.", "structure": {"cell": {"a": 4.9, "b": 8.571, "c": 6.714}, "sites": [["Nb", "4k", 0.25, 0.25, 0.665], ["V", "2a", 0, 0, 0], ["Ge", "4g", 0, 0.3371, 0], ["Ge", "8l", 0.2505, 0.0802, 0.3282]], "relaxed_in": "r²SCAN", "starting_structure": "a calculated one from the Alexandria database"}, "values": {"magnetic_order": "antiferromagnetic", "kind_of_order_is_decided_in_this_method": true, "net_moment_μB_per_formula_unit": 0.0, "site_moments_μB": {"V": [0.91, -0.91]}, "list_of_orders": [{"order": "the ground state's order (spins opposed in none of the V–V pairs at 4.90 Å, all at 4.94 Å and none at 6.71 Å)", "energy_meV_per_magnetic_atom": -11.4}, {"order": "parallel spins (0.7 μB on V)", "energy_meV_per_magnetic_atom": 0}, {"order": "spins opposed in none of the V–V pairs at 4.90 Å, all at 4.94 Å and all at 6.71 Å", "energy_meV_per_magnetic_atom": 1.8}, {"order": "spins opposed in none of the V–V pairs at 4.90 Å, none at 4.94 Å and all at 6.71 Å (0.5 μB on V)", "energy_meV_per_magnetic_atom": 10.3}, {"order": "spins opposed in all of the V–V pairs at 4.90 Å, half at 4.94 Å and none at 6.71 Å (0.3 μB on V)", "energy_meV_per_magnetic_atom": 13.8}]}, "ground_state": {"method": "r²SCAN", "program": "dft", "energy_above_hull_meV_per_atom": 43}, "notes_on_the_results": {"notes": ["By their coarse meshes of k-points, the list's energies can be several meV off.", "Spins are parallel out to 4.90 Å, and opposed in all of the V–V pairs at 4.94 Å and in none at 6.71 Å. The spins form alternating (010) layers, 4.3 Å apart.", "This is the lowest state found from seven collinear starts. The list's distances and energies, per V, are from rougher runs with fewer k-points, on the structure relaxed from parallel spins. With the full k-points, and relaxed only where that promised a gain, this state lies 12.4 meV per V below parallel spins. Relaxing this order promised next to no gain, so its structure is the one to which the parallel start relaxed. The list leaves out further states, from +14.2 up."]}}